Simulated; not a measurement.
{"film": "amorphous InGaZnO₄", "defect": "two H in an oxygen vacancy", "method": "Plane-wave PAW DFT in VASP 6.6.1, with the potentials In_d, Ga_d_GW, Zn, O and H, at 450 eV, in a periodic amorphous cell of about 72 metal atoms, made self-consistent at the one k-point (¼, ¼, ¼). Each run begins with a rough one in PBEsol, which in a charged cell gives a BRMIX warning, as it starts from neutral atoms. Every run is a single point at a structure that r²SCAN relaxed in our DFT code, in a cell that a learned potential had quenched. A defect's structure is a minimum from a search about one site. It needn't be the lowest there, nor its charge the stable one. The cell has one defect for about 100 O, and a uniform background cancels any charge. Its O are matched to the perfect film's by the least movement, which also names any vacant site, and a distance from the defect is from the nearest of that site and its H. r²SCAN and LAK are meta-GGAs, and HSE06 is a screened hybrid. A quadrupole coupling, as NMR sees it, is C_Q = eQV_zz/h, where V_zz is the largest principal value in size of the electric field gradient at the nucleus, with the atoms at rest and no spin. η is that tensor's asymmetry, from 0 to 1, and near 1 the sign of C_Q means little. Q is 2.85783 for ²H, −25.58 for ¹⁷O, 772 for ¹¹⁵In, 107 for ⁷¹Ga and 122 for ⁶⁷Zn, in mb (Pyykkö, Mol. Phys. 116, 1328, 2018), the last good to 8%. The cores are frozen, so their polarisation is left out. The atoms described are any H, any hydroxyl's O, the nearest metal to any H on metal and, where electrons are trapped, the nearby metal or pair of metals whose spheres gain most s electrons in r²SCAN. Beside an H, those must also match the metals that hold the electrons in our DFT code. If that leaves no O or no metal, the most changed one is added, which is that within 4 Å whose 1s level the defect moves most, up or down. In, Ga and Zn count as bonded to O within 2.65, 2.35 and 2.5 Å, and to H within 2.45, 2.2 and 2.25, and H to O within 1.3.", "film's_making": "The film is modelled by 8 cubic, periodic and stoichiometric cells of 168 atoms, with no surface and no hydrogen of their own. A learned potential cooled each from a melt, at 10 K/ps from 1,900 to 700 K, at no pressure. r²SCAN relaxed the cells to zero pressure, though a cube keeps a shear stress of about 1 GPa, and aged them: it put a vacancy (neutral, and +2) or a proton at each O, or a hydride beside each metal atom, relaxed, undid that and relaxed again, and kept any form that was over 0.04 eV lower with no O–O or metal–metal bond. A wider search can still find lower ones. A sputtered or ALD film isn't made so, and its structure may differ.", "known_errors": "Against PySCF's r²SCAN with all electrons in 11 small molecules, the gradients at In, Ga and Zn were on average 10 to 12% too small with the usual potentials, and 2 to 4% with semicore ones, which free the next s and p shells. With either they were about 4% too small at O, and 3% too large at H. In four cells of amorphous InGaZnO₄, semicore potentials raised In's by 10%, Ga's by 9% and Zn's by 4%. No value here is corrected for that. In five defects' cells with the usual potentials, a cutoff of 600 eV or four k-points moved an element's in r²SCAN by under 1% on average. No larger cell was tried, and no second code has repeated a film.", "lab_check": "Against seven measured couplings of Zn, Ga and O in crystalline oxides and hydroxides, r²SCAN's median miss was 20%, which misses our bar of 15%, LAK's 20% and HSE06's 18%. r²SCAN's were 20 to 26% too small at three Ga, 43% at the one Zn, and up to 17% too large at three O. With semicore potentials, which we tried afterwards, its median miss was 18%. We found none at In or H, or in a film.", "series": "Quadrupole couplings: pairs of H in oxygen vacancies in amorphous InGaZnO₄", "cell": {"name": "cell 1, site 94, from a later search", "atoms_with_no_defect": "In24 Ga24 Zn24 O96", "side_Å": 12.93, "film's_density_g/cm³": 5.84}, "charge": "0", "hydrogen_is": "one H on metal and a hydroxyl", "metals_about_the_vacant_site_in_the_perfect_film": "In3", "atoms_within_4_Å_of_the_defect_or_described_below,_by_their_numbers_in_this_cell,_xyz_in_Å": "the vacant site: 2.30 0.91 -1.61; H 167: 0.00 0.00 0.00; H 168: 2.67 1.14 -1.57; O 166: -0.61 0.72 0.28; O 76: 0.94 -1.44 0.15; In 13: 2.19 2.78 -0.88; In 3: 4.26 0.01 -1.62; In 17: 0.78 -0.22 -2.85; Ga 29: -0.57 -2.28 0.76; O 139: 2.97 -1.37 -2.67; O 127: 2.73 1.73 0.98; In 2: 2.25 -0.31 1.36; In 12: -2.65 0.31 -0.26; O 153: 4.78 1.29 -3.21; In 18: -0.82 1.06 2.45; O 121: 2.51 3.62 -2.84; Zn 51: 3.24 2.34 -4.05; O 114: -2.27 -1.80 0.11; O 162: 3.60 -1.19 0.05; O 88: -0.78 -1.55 2.53; O 86: 1.81 1.18 -4.65; O 72: 5.57 1.72 -0.52; O 116: 1.16 0.59 2.94; O 101: 3.68 4.01 -0.18; Zn 53: 2.41 -2.45 -0.94; O 131: -2.58 2.39 -0.37; O 118: -2.85 0.59 2.00; O 94: 0.37 3.66 -0.43; Ga 38: -1.19 3.21 -1.22; O 126: -0.53 2.81 -2.90; In 7: 4.60 2.82 1.28; Zn 67: 1.66 2.49 2.45; In 21: 6.15 2.69 -2.37; O 82: -0.22 3.15 2.40", "about_this_form": ["The film doesn't go back once this defect is undone, so its changes include a lasting rearrangement."], "nuclei": [{"nucleus": "²H of atom 167", "is": "a hydroxyl's H", "neighbours_(and_how_many_O_each_metal_has)": "nearest O at 0.983 and 1.73 Å; its O has In at 2.15 Å (5 O), In at 2.20 Å (6 O)", "C_Q_MHz": {"r²SCAN": 0.23, "LAK": 0.228, "HSE06": 0.231}, "η": {"r²SCAN": 0.06, "LAK": 0.06, "HSE06": 0.06}}, {"nucleus": "²H of atom 168", "is": "an H on metal", "neighbours_(and_how_many_O_each_metal_has)": "In at 1.84 Å (4 O), In at 1.96 Å (5 O); nearest O at 2.62 and 2.68 Å", "C_Q_MHz": {"r²SCAN": 0.06, "LAK": 0.063, "HSE06": 0.062}, "η": {"r²SCAN": 0.17, "LAK": 0.17, "HSE06": 0.17}}, {"nucleus": "¹⁷O of atom 166", "is": "a hydroxyl's O", "neighbours_(and_how_many_O_each_metal_has)": "In at 2.15 Å (5 O), In at 2.20 Å (6 O); H at 0.983 Å", "from_the_defect_Å": 0.98, "in_the_perfect_film": "Ga at 1.90 Å (4 O), In at 2.11 Å (5 O), In at 2.17 Å (5 O)", "moved_from_there_Å": 1.35, "in_the_perfect_film_in_r²SCAN": {"C_Q_MHz": 5.19, "η": 0.15}, "C_Q_MHz": {"r²SCAN": 4.7, "LAK": -4.92, "HSE06": 4.81}, "η": {"r²SCAN": 0.99, "LAK": 0.89, "HSE06": 0.97}}, {"nucleus": "¹¹⁵In of atom 13", "is": "the nearest metal to an H on metal", "neighbours": "O at 2.06, 2.07, 2.16 and 2.21 Å; H at 1.84 Å; nearest metal In at 3.24 Å", "from_the_defect_Å": 1.84, "in_the_perfect_film": "O at 2.04, 2.05, 2.13, 2.16 and 2.19 Å; nearest metal Zn at 3.03 Å", "moved_from_there_Å": 0.3, "in_the_perfect_film_in_r²SCAN": {"C_Q_MHz": 323, "η": 0.68}, "C_Q_MHz": {"r²SCAN": -79, "LAK": -80, "HSE06": -81}, "η": {"r²SCAN": 0.92, "LAK": 0.89, "HSE06": 0.97}}, {"nucleus": "¹¹⁵In of atom 17", "is": "a metal with a share of the trapped electrons", "neighbours": "O at 2.18, 2.48 and 2.50 Å; nearest metal Zn at 3.24 Å", "from_the_defect_Å": 2.26, "in_the_perfect_film": "O at 2.06, 2.11, 2.17, 2.18 and 2.28 Å; nearest metal Ga at 3.16 Å", "moved_from_there_Å": 0.62, "s_electrons_gained_in_r²SCAN": 0.43, "in_the_perfect_film_in_r²SCAN": {"C_Q_MHz": -173, "η": 0.79}, "C_Q_MHz": {"r²SCAN": -333, "LAK": -334, "HSE06": -341}, "η": {"r²SCAN": 0.22, "LAK": 0.21, "HSE06": 0.2}}], "other_atoms_within_4_Å": {"columns": "the atom (and its neighbours), its distance from the defect in Å, C_Q in MHz in the perfect film in r²SCAN, the same here in r²SCAN, LAK and HSE06, and η here in r²SCAN", "rows": ["O 76 (InGaZn) 1.73 4.95 3.64 3.40 3.85 0.97", "In 3 (5 O and 1 H, was 5 O) 1.96 -161 190 189 197 0.81", "Ga 29 (4 O) 2.47 22.1 18.9 19.0 19.8 0.46", "O 139 (In2Zn2, was In2Zn) 2.60 3.68 2.76 2.60 2.86 0.57", "O 127 (In3Zn) 2.61 -2.24 1.72 1.69 1.76 0.78", "In 2 (5 O) 2.64 236 -206 -204 -217 0.80", "In 12 (5 O) 2.68 308 411 404 431 0.24", "O 153 (In2GaZn) 2.68 1.77 1.74 1.59 1.90 0.50", "In 18 (6 O, was 5 O) 2.79 -261 191 -189 199 0.99", "O 121 (InZn3) 2.79 -1.23 -0.88 -0.84 -0.92 0.68", "Zn 51 (4 O) 2.82 23.1 23.7 24.0 24.1 0.56", "O 114 (InGa2) 2.90 5.72 5.34 4.94 5.49 0.12", "O 162 (In2GaZn) 2.98 -1.84 -1.60 -1.53 -1.67 0.67", "O 88 (In3Ga) 3.07 2.28 2.86 2.73 2.94 0.43", "O 86 (InGaZn2) 3.09 -1.69 -1.89 -1.87 -2.01 0.83", "O 72 (In3Ga, was In2Ga) 3.14 4.20 1.97 1.86 2.08 0.91", "O 116 (In2Zn2) 3.22 1.78 -1.87 1.72 -1.98 1.00", "O 101 (In2Zn) 3.34 3.34 3.00 2.71 3.20 0.67", "Zn 53 (4 O, was 5 O) 3.42 -19.9 -32.4 -32.7 -33.7 0.60", "O 131 (In2Ga) 3.53 5.63 5.49 5.05 5.76 0.34", "O 118 (In3Ga, was In2Ga) 3.54 3.71 -2.48 -2.40 -2.54 0.68", "O 94 (InGaZn, was InGaZn2) 3.57 2.37 5.57 5.16 5.81 0.72", "Ga 38 (4 O) 3.64 -15.9 24.1 24.1 25.0 0.88", "O 126 (Ga2Zn, was InGaZn) 3.65 4.64 4.54 4.27 4.71 0.22", "In 7 (5 O) 3.83 272 339 336 357 0.57", "Zn 67 (4 O) 3.87 -27.5 30.5 31.1 30.9 0.41", "In 21 (5 O) 3.90 318 272 267 286 0.92", "O 82 (InGaZn2, was InGaZn) 3.97 4.30 3.95 3.77 4.07 0.69"]}, "run_times": ["r²SCAN ground state, with core levels and field gradients, in VASP, 2 runs (168 to 169 atoms): 577 to 790 s each on 16 vCPUs (AMD EPYC).", "LAK ground state, with core levels and field gradients, in VASP (169 atoms): 525 s on 16 vCPUs (Intel Xeon).", "HSE06 ground state, with core levels and field gradients, in VASP (169 atoms): 4,608 s on 16 vCPUs (AMD EPYC)."]}